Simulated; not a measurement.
{"formula": "C11H14N2O5", "space_group": "P2_1", "property": "band gap", "method": {"name": "HSE06, without phonons or spin–orbit coupling, but for the values that name the coupling", "program": "dft", "known_error": "In our tests on crystals of molecules or rare-gas atoms, HSE06's gap was 2 to 4.6 eV narrower than our G₀W₀'s and 3.8 narrower than one measured band gap, though 0.3 above one edge of absorption."}, "notes": ["Coordinates of k are in the reciprocal axes of the conventional cell."], "structure": {"cell": {"a": 7.117, "b": 5.249, "c": 15.113, "beta": 90.55}, "sites": [["C", "2a", -0.0046, 0, 0.0929], ["C", "2a", 0.1906, 0.9374, 0.2656], ["C", "2a", 0.2024, 0.9671, 0.1161], ["C", "2a", 0.2138, 0.93, 0.4326], ["C", "2a", 0.2473, 0.6765, 0.2293], ["C", "2a", 0.2472, 0.9702, 0.7094], ["C", "2a", 0.313, 0.989, 0.3466], ["C", "2a", 0.3338, 0.0596, 0.0452], ["C", "2a", 0.361, 0.3349, 0.6212], ["C", "2a", 0.4224, 0.9729, 0.7572], ["C", "2a", 0.4444, 0.6437, 0.2655], ["H", "2a", 0.0384, 0.7027, 0.9081], ["H", "2a", 0.0361, 0.417, 0.9715], ["H", "2a", 0.0416, 0.9593, 0.2794], ["H", "2a", 0.0927, 0.4086, 0.8576], ["H", "2a", 0.1022, 0.0718, 0.4406], ["H", "2a", 0.1023, 0.1631, 0.6105], ["H", "2a", 0.1573, 0.5194, 0.2499], ["H", "2a", 0.1918, 0.5832, 0.4783], ["H", "2a", 0.3124, 0.9458, 0.488], ["H", "2a", 0.3042, 0.9642, -0.0175], ["H", "2a", 0.316, 0.2645, 0.0366], ["H", "2a", 0.3611, 0.1865, 0.348], ["H", "2a", 0.4488, 0.832, 0.8078], ["H", "2a", 0.4787, 0.0198, 0.065], ["O", "2a", 0.1182, 0.8187, 0.7202], ["O", "2a", 0.1345, 0.681, 0.4299], ["O", "2a", 0.2406, 0.7019, 0.1357], ["O", "2a", 0.2471, 0.0993, 0.1954], ["O", "2a", 0.339, 0.4941, 0.5621], ["N", "2a", 0.2286, 0.1601, 0.6445], ["N", "2a", 0.4743, 0.8197, 0.3311]], "relaxed_in": "r²SCAN+rVV10", "starting_structure": "a measured one from the Crystallography Open Database"}, "values": {"band_gap_eV": 4.75, "gap_type": "indirect", "valence_top_at": "zone-boundary point k = (0, 0, 0.5)", "conduction_bottom_at": "zone-boundary point k = (0, 0.5, 0.5)", "least_direct_gap_eV": 4.83, "least_direct_gap_at": "zone-boundary point k = (0, 0.5, 0.5)", "band_gap_with_spin_orbit_eV": 4.75}, "ground_state": {"method": "r²SCAN+rVV10", "program": "dft", "energy_above_hull_meV_per_atom": 192, "band_gap_eV": 3.86, "magnetic_order": "none"}, "notes_on_the_results": {"notes": ["Spin–orbit coupling doesn't change the gap in r²SCAN on this structure, and so is taken not to change HSE06's.", "The remaining notes are on the crystal's structure and ground state.", "Its volume ends 7% smaller than in the measured structure from which it began. The calculation leaves out thermal and zero-point expansion."]}, "run_times": {"this_property": ["HSE06 single point with band energies (64 atoms, 12 k-points, bands at 7 k-points): 1.7 min on 16 vCPUs (Intel Xeon).", "r²SCAN single point, 2 runs (64 atoms): 14 s (24 k-points) and 14 s (72 k-points) on 16 vCPUs.", "r²SCAN single point with band energies, 3 runs (64 atoms, 24 k-points): from 38 s (bands at 18 k-points) to 40 s (bands at 44 k-points) on 16 vCPUs (Intel Xeon), summing to 2.0 min.", "r²SCAN+SOC single point with band energies (64 atoms, 24 k-points, with a search for the band edges over many further k-points): 1.7 min on 16 vCPUs (AMD EPYC).", "Together these used 93 vCPU-minutes.", "Of these, the runs added for a study of the band edges with spin–orbit coupling (methods run: r²SCAN, r²SCAN+SOC) used 66 vCPU-minutes.", "A calculation may also rest on runs that weren't added for it."]}}